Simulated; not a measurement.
{"formula": "C13H15N5O2S", "space_group": "P-1", "property": "refractive index and optical absorption", "method": {"name": "r²SCAN+rVV10 by independent particles, moved to HSE06's gap, without excitons, local fields, phonons or spin–orbit coupling", "program": "dft", "known_error": "In our tests on three crystals of molecules or rare-gas atoms the refractive index was 6 to 9% too high, partly because their relaxed cells are denser than the measured ones."}, "notes": ["Local fields, which are strong in a molecule or a molecular ion, would lower the index most along its bonds, and can halve the birefringence, though they hardly changed a carbonate's.", "The onsets rest on HSE06's gap, which is too narrow in such crystals, and leave out excitons, which lower a real edge and so take back much of that error, or reverse it. In our two tests, that gap lay 0.3 and 0.4 eV above the measured edge of absorption.", "Coordinates of k are in the reciprocal axes of the conventional cell.", "The remaining notes are on the crystal's structure and ground state.", "In a crystal of molecules, the gap in r²SCAN+rVV10 was typically 35 to 45% narrower than by G₀W₀ in our tests."], "structure": {"cell": {"a": 6.741, "b": 8.66, "c": 12.152, "alpha": 90.67, "beta": 100.37, "gamma": 101.92}, "sites": [["C", "2i", 0.0059, 0.2364, 0.1467], ["C", "2i", 0.1523, 0.1808, 0.5738], ["C", "2i", 0.1615, 0.5787, 0.3657], ["C", "2i", 0.2171, 0.636, 0.8295], ["C", "2i", 0.2675, 0.0965, 0.1039], ["C", "2i", 0.3226, 0.5228, 0.315], ["C", "2i", 0.3287, 0.0971, 0.5861], ["C", "2i", 0.3648, 0.5739, 0.2115], ["C", "2i", 0.3733, 0.5803, 0.7806], ["C", "2i", 0.4142, 0.6322, 0.6769], ["C", "2i", 0.4385, 0.98, 0.2691], ["C", "2i", 0.435, 0.418, 0.3694], ["C", "2i", 0.4867, 0.4772, 0.8363], ["H", "2i", 0.0268, 0.1161, 0.6116], ["H", "2i", 0.0734, 0.3634, 0.0033], ["H", "2i", 0.0589, 0.6286, 0.3029], ["H", "2i", 0.0682, 0.4824, 0.4032], ["H", "2i", 0.0931, 0.19, 0.4847], ["H", "2i", 0.1611, 0.0988, 0.248], ["H", "2i", 0.2032, 0.2997, 0.6132], ["H", "2i", 0.2311, 0.6708, 0.4319], ["H", "2i", 0.2767, 0.6525, 0.166], ["H", "2i", 0.2851, 0.9797, 0.5442], ["H", "2i", 0.3276, 0.7134, 0.634], ["H", "2i", 0.4026, 0.3752, 0.4492], ["H", "2i", 0.4602, 0.1631, 0.5538], ["H", "2i", 0.4592, 0.4372, 0.9173], ["H", "2i", 0.5038, 0.9797, 0.1103], ["O", "2i", 0.3299, 0.0037, 0.3354], ["O", "2i", 0.3934, 0.0782, 0.705], ["N", "2i", 0.0165, 0.6672, 0.9381], ["N", "2i", 0.1196, 0.7491, 0.7835], ["N", "2i", 0.1442, 0.1399, 0.1687], ["N", "2i", 0.1571, 0.5809, 0.9226], ["N", "2i", 0.4033, 0.0097, 0.1567], ["S", "2i", 0.2674, 0.1404, 0.9707]], "relaxed_in": "r²SCAN+rVV10", "starting_structure": "a measured one from the Crystallography Open Database"}, "values": {"refractive_index_at_long_wavelengths": 1.8, "electronic_permittivity": 3.22, "refractive_index_at_589_nm": 1.85, "refractive_index_at_589_nm_by_polarisation": {"at 49° from b": 1.53, "at 44° from c": 1.92, "at 35° from a": 2.06}, "birefringence_at_long_wavelengths": 0.455, "birefringence_at_589_nm": 0.53, "abbe_number": 18, "onset_of_direct_absorption_at_1_per_μm_eV": 3.89, "onset_above_band_gap_eV": 0.0, "onset_of_direct_absorption_at_10_per_μm_eV": 4.17, "direct_absorption_at_589_nm_per_μm": 0, "efficiency_of_an_ideal_solar_cell_0.5_μm_thick_by_direct_absorption_percent": 0.1}, "ground_state": {"method": "r²SCAN+rVV10", "program": "dft", "energy_above_hull_meV_per_atom": 183, "magnetic_order": "none"}, "notes_on_the_results": {"notes": ["Every transition is moved up by 0.74 eV, which makes the least direct gap 3.89 eV, as in HSE06. That is also its band gap, to within 0.02 eV.", "The transition across r²SCAN+rVV10's least direct gap, at the zone-boundary point k = (0.5, 0, −0.5), is weak: its Kane energy 2|p|²/m is 0.23 eV, as a mean over polarisations. The first transition at that point whose mean Kane energy is 1 eV or more lies 0.85 eV higher.", "Some polarisation reaches 1 per μm at 3.89 eV, and at 4.51 eV all of them do, a spread of 0.63 eV. The first polarisation lies at 27° from a and the last at 34° from b, 83° apart.", "Up to 11 eV, the mean ε₂, smoothed by 0.1 eV, has peaks of 5.8 at 4.6 eV, 3.5 at 5.2 eV and 1.3 at 7.4 eV."]}, "run_times": {"this_property": ["HSE06 single point with band energies (72 atoms, 12 k-points, bands at 7 k-points): 48 s on 32 vCPUs (Intel Xeon).", "r²SCAN+rVV10 single point with independent-particle optics (72 atoms, 30 k-points, 279 bands, k·p interpolation between the k-points): 56 s on 16 vCPUs (AMD EPYC).", "r²SCAN+rVV10 single point with independent-particle optics (72 atoms, 30 k-points, 1 k-point for the optics, 99 empty bands): 52 s on 16 vCPUs (Intel Xeon).", "Together these used 54 vCPU-minutes."]}}